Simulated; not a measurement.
{"formula": "Ni5ZnB2", "space_group": "Immm", "property": "optical response and colour of a metal", "method": {"name": "r²SCAN", "program": "dft", "known_error": "In our tests on 21 metals, its reflectance near 633 nm missed the measured one by 4 percentage points in the median, but by 19 to 28 in copper, TiN and AuAl₂, and in an earlier test by 38 in VN."}, "notes": ["The spectrum is that of independent particles, without local fields or spin–orbit coupling. The free electrons' damping isn't calculated, but taken as 0.1 eV. The transitions between bands are smeared by 0.1 eV, and their lifetimes, which would smooth peaks and dips, are left out.", "A reflectance is a flat surface's at normal incidence, and the colour is that of its mirror reflection in daylight. They and ε are means over polarisations. The film is free-standing and has that mean ε, and the sunlight is AM1.5G. The sphere is far smaller than the wavelength, and a value for a range is a mean over photon energy.", "The lowest plasmon is taken as the first energy at which ε₁ rises through zero with an ε₂ under 2, or under 5 if that zero is sharp. The strongest peak of energy loss can lie far higher. Over 8 eV ε₁ often grazes zero, so the plasmon can be many eV wide, and another zero could have counted. Its energy hasn't been tested against measurement."], "values": {"unscreened_plasma_energy_of_free_electrons_eV": 4.19, "least_unscreened_plasma_energy_over_polarisations_eV": 3.29, "polarisation_of_plasmon_and_onset": "along c", "lowest_plasmon_eV": 9.42, "interband_onset_eV": null, "reflectance_percent": {"450 nm": 50, "550 nm": 52, "633 nm": 61, "650 nm": 61}, "permittivity_at_633_nm": {"ε1": -6.2, "ε2": 18}, "interband_ε2": {"0.5 eV": 85, "0.75 eV": 72, "1 eV": 45, "1.25 eV": 32, "1.5 eV": 25, "2 eV": 17, "3 eV": 12, "5 eV": 8.3}, "plasmonic_quality_−ε1/ε2_at_633_nm": 0.35, "colour_CIELAB": {"L*": 78, "a*": 5, "b*": 4, "C*": 6}, "sunlight_absorbed_by_an_opaque_piece_percent": 38, "daylight_through_a_10_nm_film_percent": 29, "width_of_hyperbolic_range_eV": 0.0, "absorption_of_a_small_sphere_in_water_um2_per_um3": {"400 to 700 nm": 18, "700 to 1350 nm": 4.6}, "mean_interband_ε2_from_800_to_2500_nm": 51}, "structure": {"cell": {"a": 3.101, "b": 5.045, "c": 10.172}, "sites": [["Ni", "2a", 0, 0, 0], ["Ni", "8l", 0, 0.2577, 0.3475], ["Zn", "2d", 0.5, 0, 0.5], ["B", "4i", 0, 0, 0.1976]], "relaxed_in": "r²SCAN", "starting_structure": "a calculated one from the Alexandria database"}, "ground_state": {"method": "r²SCAN", "program": "dft", "energy_above_hull_meV_per_atom": 52, "magnetic_order": "none"}, "notes_on_the_results": {"notes": ["The free electrons' plasma energy is 4.19 eV (4.4 along a, 3.3 along b and 4.7 along c). The plasmon is given for light polarised along c, where the crystal conducts best. That polarisation's ε₁ first rises through zero at 4.12 eV, but with an ε₂ of 6.7 that is too damped to count as a plasmon. The lowest zero that is sharp, or has little loss, is the plasmon at 9.42 eV.", "Up to 8 eV, the mean ε₂ of the transitions between bands has a local peak of 91 at 0.6 eV. For light polarised along c, the ε₂ of the transitions between bands is already over 1 at 0.3 eV, the lowest energy that is looked at, so no onset is given. A clear window, in which it stays under 1 just above the plasmon, is looked for only where the plasmon lies under 5 eV.", "At 633 nm, depending on the polarisation, it reflects 58% along a, 64% along b and 60% along c, a contrast of 7 points by the unrounded values.", "The absorption of a small sphere of it in water has no strong, clear peak between 0.5 and 5 eV, but rises to 56 μm² per μm³ by 5 eV. The sphere's plasmon needs ε₁ near −3.5 and a small ε₂.", "From 4.02 eV to 5.28 eV, ε₁ is negative for one polarisation and positive for another, and that is the widest of several such stretches. But to count as hyperbolic it has to be larger in size than ε₂ in both, and no such range is 0.05 eV wide. Within that stretch it comes nearest at 4.28 eV, where ε is 0.83 + 9.4i along a, −0.88 + 8.8i along b and 1.0 + 7.5i along c."]}, "run_times": {"this_property": ["r²SCAN single point with independent-particle optics (8 atoms, 960 k-points, 480-point k-mesh for the optics, 108 bands, k·p interpolation between the k-points): 1.7 min on 4 vCPUs (AMD EPYC)."]}}